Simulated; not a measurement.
{"material": "AgMg(110) on Ru-ended RuSi(111) (caesium chloride structure)", "family": "metal films on silicides and a germanide", "design": {"metal": "AgMg(110)", "substrate": "RuSi(111):Ru"}, "interface": "AgMg(110) on Ru-ended RuSi(111) (caesium chloride structure)", "metal_structure": "caesium chloride", "model": "A clean film on a clean face, at 0 K. It is strained to a common cell with at least six of its atoms to a layer, and never to a smaller one or a multiple of that, even where the two lattices match, so it usually meets the face at many different sites. The work of adhesion is the work to part them, or twice the metal's surface energy if that is less. The contact angle follows from it by the Young–Dupré equation.", "method": "r²SCAN+rVV10 with PAW at 450 eV, in the DFT code. The learned potential PET-MAD searched for the face's reconstruction and the film's placing, and DFT relaxed the lowest that it found, with the ceramic's lower half held and the film's outer layers rigid. There is no dipole correction. Each material's crystal and surface energy, and an insulator's band edges, were calculated once beforehand, and aren't among this design's timed runs.", "check_against_measurements": {"summary": "No measurement of wetting was found for these crystals, so the values are unchecked. On insulating oxides and halides, the same method's changes were 0.73 J/m² off, against 0.84 for predicting none.", "properties": {}}, "warnings": ["This face's ending names its highest atoms, or an ionic crystal's highest cation, which needn't make up its whole outer plane.", "The film is perfectly ordered, and none of its elements is let gather at a face. Its contact angle is only formal."], "caution": "Some of these results are doubtful; see the notes after them.", "work_of_adhesion_J_per_m2": 2.18, "work_to_part_J_per_m2": 2.57, "work_to_part_before_sides_relax_J_per_m2": 3.24, "work_to_part_by_PET_MAD_J_per_m2": 2.37, "given_back_as_sides_relax_J_per_m2": {"film": 0.58, "ceramic": 0.09}, "contact_angle_degrees": 0, "metal_surface_energy_J_per_m2": 1.09, "ceramic_surface_energy_mean_of_both_faces_J_per_m2": 2.55, "first_layer_above_highest_ceramic_atom_angstrom": 1.86, "first_layer_to_nearest_ceramic_atom": {"Ag–Ru": {"least_angstrom": 2.75, "mean_angstrom": 2.87, "film_atoms": 8, "film_atoms_near_the_least": 8, "near_means_within_angstrom": 0.35}, "Ag–Si": {"least_angstrom": 2.65, "mean_angstrom": 3.15, "film_atoms": 8, "film_atoms_near_the_least": 5, "near_means_within_angstrom": 0.35}, "Mg–Ru": {"least_angstrom": 2.58, "mean_angstrom": 2.66, "film_atoms": 8, "film_atoms_near_the_least": 8, "near_means_within_angstrom": 0.35}, "Mg–Si": {"least_angstrom": 2.73, "mean_angstrom": 2.88, "film_atoms": 8, "film_atoms_near_the_least": 7, "near_means_within_angstrom": 0.35}}, "in_the_top_angstrom_of_a_cell_of_the_bare_face": "1 Ru and 1 Si", "area_angstrom2": 117.2, "film_principal_strains": [0.006, -0.0474], "angle_as_laid_between_film_shortest_in_plane_bond_and_face_shortest_repeat_degrees": 8.9, "k_mesh": [3, 3, 1], "crystals": ["RuSi is indexed in Pm-3m, with a = 2.908 Å, as DFT relaxed it. It started from the Materials Project's entry mp-381, which PET-MAD relaxed first.", "AgMg is indexed in Pm-3m, with a = 3.288 Å, as DFT relaxed it. It started from the Crystallography Open Database's entry 1509456, which PET-MAD relaxed first."], "structure_relaxed_by_PET_MAD": {"cell_angstrom": [[-10.282, -3.562, 0.0], [2.056, -10.685, 0.0], [0.0, 0.0, 27.636]], "elements": ["Ru", "Ru", "Ru", "Ru", "Ru", "Ru", "Ru", "Ru", "Si", "Si", "Si", "Si", "Si", "Si", "Si", "Si", "Ru", "Ru", "Ru", "Ru", "Ru", "Ru", "Ru", "Ru", "Si", "Si", "Si", "Si", "Si", "Si", "Si", "Si", "Ru", "Ru", "Ru", "Ru", "Ru", "Ru", "Ru", "Ru", "Si", "Si", "Si", "Si", "Si", "Si", "Si", "Si", "Ru", "Ru", "Ru", "Ru", "Ru", "Ru", "Ru", "Ru", "Si", "Si", "Si", "Si", "Si", "Si", "Si", "Si", "Ru", "Ru", "Ru", "Ru", "Ru", "Ru", "Ru", "Ru", "Si", "Si", "Si", "Si", "Si", "Si", "Si", "Si", "Mg", "Mg", "Mg", "Mg", "Mg", "Mg", "Mg", "Mg", "Ag", "Ag", "Ag", "Ag", "Ag", "Ag", "Ag", "Ag", "Mg", "Mg", "Mg", "Mg", "Mg", "Mg", "Mg", "Mg", "Ag", "Ag", "Ag", "Ag", "Ag", "Ag", "Ag", "Ag", "Mg", "Mg", "Mg", "Mg", "Mg", "Mg", "Mg", "Mg", "Ag", "Ag", "Ag", "Ag", "Ag", "Ag", "Ag", "Ag", "Mg", "Mg", "Mg", "Mg", "Mg", "Mg", "Mg", "Mg", "Ag", "Ag", "Ag", "Ag", "Ag", "Ag", "Ag", "Ag"], "positions_angstrom": [[-4.072, -2.445, 12.893], [-4.062, -9.489, 12.777], [0.211, -2.386, 12.855], [-0.016, -9.531, 12.919], [-2.146, -5.88, 12.913], [-6.21, -13.16, 12.912], [-8.26, -9.527, 12.886], [-6.293, -5.825, 12.878], [-6.205, -10.728, 12.353], [-8.164, -7.215, 12.206], [-2.007, -10.753, 12.305], [-4.187, -7.048, 12.247], [-6.175, -3.512, 12.136], [-0.08, -7.117, 12.28], [-1.952, -3.524, 12.304], [2.023, -10.695, 12.225], [-4.123, -11.891, 11.217], [-6.173, -8.3, 11.213], [-2.012, -1.22, 11.251], [-2.034, -8.276, 11.209], [-4.144, -4.766, 11.181], [-8.226, -11.886, 11.217], [-0.029, -4.76, 11.224], [-8.222, -4.716, 11.123], [-4.107, -2.378, 10.504], [-4.103, -9.495, 10.425], [0.012, -2.386, 10.47], [-0.003, -9.49, 10.516], [-2.063, -5.937, 10.507], [-6.186, -13.05, 10.493], [-8.232, -9.516, 10.487], [-6.177, -5.93, 10.488], [-6.167, -10.68, 9.594], [-8.234, -7.14, 9.587], [-2.041, -10.694, 9.619], [-4.117, -7.132, 9.577], [-6.158, -3.545, 9.557], [0.011, -7.117, 9.576], [-2.064, -3.56, 9.588], [-0.024, 0.005, 9.573], [-4.113, -11.872, 8.771], [-6.169, -8.311, 8.771], [-2.056, -1.187, 8.771], [-2.056, -8.311, 8.771], [-4.113, -4.749, 8.771], [-8.225, -11.872, 8.771], [0.0, -4.749, 8.771], [-8.225, -4.749, 8.771], [-4.113, -2.374, 7.965], [-4.113, -9.498, 7.965], [0.0, -2.374, 7.965], [0.0, -9.498, 7.965], [-2.056, -5.936, 7.965], [-6.169, -13.06, 7.965], [-8.225, -9.498, 7.965], [-6.169, -5.936, 7.965], [-6.169, -10.685, 7.002], [-8.225, -7.124, 7.002], [-2.056, -10.685, 7.002], [-4.112, -7.124, 7.002], [-6.169, -3.562, 7.002], [0.0, -7.124, 7.002], [-2.056, -3.562, 7.002], [-10.282, -3.562, 7.002], [-4.112, -11.873, 6.351], [-6.169, -8.311, 6.351], [-2.056, -1.188, 6.351], [-2.056, -8.311, 6.351], [-4.112, -4.749, 6.351], [-8.225, -11.873, 6.351], [0.0, -4.749, 6.351], [-8.225, -4.749, 6.351], [-4.112, -2.375, 5.5], [-4.112, -9.498, 5.5], [0.0, -2.375, 5.5], [0.0, -9.498, 5.5], [-2.056, -5.936, 5.5], [-6.169, -13.06, 5.5], [-8.225, -9.498, 5.5], [-6.169, -5.936, 5.5], [-7.231, -10.424, 15.162], [-12.446, -11.814, 14.237], [-16.284, -11.781, 13.962], [-10.546, -8.236, 14.356], [-16.076, -7.529, 14.808], [-11.994, -4.993, 14.272], [-14.366, -15.39, 13.97], [-8.409, -13.224, 14.846], [-14.658, -13.148, 15.54], [-9.924, -10.92, 14.883], [-14.494, -9.898, 14.888], [-8.175, -7.37, 14.999], [-13.171, -7.37, 15.036], [-8.596, -4.677, 14.872], [-12.076, -14.394, 15.062], [-16.164, -16.276, 15.612], [-15.554, -14.552, 17.625], [-10.559, -12.536, 17.142], [-14.397, -11.262, 17.468], [-9.537, -9.534, 17.391], [-14.188, -8.172, 17.463], [-8.87, -6.448, 17.477], [-13.064, -5.096, 17.397], [-7.713, -3.612, 17.581], [-6.844, -8.68, 17.342], [-12.1, -9.846, 16.308], [-16.572, -9.523, 16.704], [-11.444, -7.313, 17.402], [-15.615, -5.69, 16.781], [-10.513, -4.142, 17.278], [-12.915, -13.67, 17.641], [-7.908, -11.884, 17.468], [-7.348, -10.272, 19.811], [-12.489, -12.052, 19.811], [-16.859, -10.717, 19.811], [-11.718, -8.936, 19.811], [-16.088, -7.6, 19.811], [-10.947, -5.82, 19.811], [-13.26, -15.169, 19.811], [-8.119, -13.388, 19.811], [-15.06, -12.943, 19.811], [-9.919, -11.162, 19.811], [-14.288, -9.826, 19.811], [-9.148, -8.046, 19.811], [-13.517, -6.71, 19.811], [-8.376, -4.929, 19.811], [-10.69, -14.279, 19.811], [-15.831, -16.059, 19.811], [-15.445, -14.501, 22.136], [-10.304, -12.72, 22.136], [-14.674, -11.385, 22.136], [-9.533, -9.604, 22.136], [-13.903, -8.268, 22.136], [-8.762, -6.487, 22.136], [-13.132, -5.152, 22.136], [-7.991, -3.371, 22.136], [-6.963, -8.713, 22.136], [-12.104, -10.494, 22.136], [-16.473, -9.159, 22.136], [-11.332, -7.378, 22.136], [-15.702, -6.042, 22.136], [-10.561, -4.261, 22.136], [-12.875, -13.611, 22.136], [-7.734, -11.83, 22.136]]}, "structure_relaxed_by_DFT": {"cell_angstrom": [[-10.282, -3.562, 0.0], [2.056, -10.685, 0.0], [0.0, 0.0, 27.636]], "elements": ["Ru", "Ru", "Ru", "Ru", "Ru", "Ru", "Ru", "Ru", "Si", "Si", "Si", "Si", "Si", "Si", "Si", "Si", "Ru", "Ru", "Ru", "Ru", "Ru", "Ru", "Ru", "Ru", "Si", "Si", "Si", "Si", "Si", "Si", "Si", "Si", "Ru", "Ru", "Ru", "Ru", "Ru", "Ru", "Ru", "Ru", "Si", "Si", "Si", "Si", "Si", "Si", "Si", "Si", "Ru", "Ru", "Ru", "Ru", "Ru", "Ru", "Ru", "Ru", "Si", "Si", "Si", "Si", "Si", "Si", "Si", "Si", "Ru", "Ru", "Ru", "Ru", "Ru", "Ru", "Ru", "Ru", "Si", "Si", "Si", "Si", "Si", "Si", "Si", "Si", "Mg", "Mg", "Mg", "Mg", "Mg", "Mg", "Mg", "Mg", "Ag", "Ag", "Ag", "Ag", "Ag", "Ag", "Ag", "Ag", "Mg", "Mg", "Mg", "Mg", "Mg", "Mg", "Mg", "Mg", "Ag", "Ag", "Ag", "Ag", "Ag", "Ag", "Ag", "Ag", "Mg", "Mg", "Mg", "Mg", "Mg", "Mg", "Mg", "Mg", "Ag", "Ag", "Ag", "Ag", "Ag", "Ag", "Ag", "Ag", "Mg", "Mg", "Mg", "Mg", "Mg", "Mg", "Mg", "Mg", "Ag", "Ag", "Ag", "Ag", "Ag", "Ag", "Ag", "Ag"], "positions_angstrom": [[-4.088, -2.447, 12.864], [-4.045, -9.488, 12.767], [0.214, -2.374, 12.838], [-0.024, -9.508, 12.892], [-2.167, -5.862, 12.884], [-6.224, -13.169, 12.89], [-8.279, -9.516, 12.861], [-6.29, -5.824, 12.862], [-6.212, -10.724, 12.306], [-8.165, -7.202, 12.164], [-2.001, -10.758, 12.241], [-4.185, -7.051, 12.193], [-6.193, -3.521, 12.105], [-0.087, -7.097, 12.218], [-1.955, -3.516, 12.248], [2.015, -10.688, 12.177], [-4.142, -11.887, 11.207], [-6.163, -8.309, 11.206], [-2.015, -1.215, 11.238], [-2.047, -8.267, 11.192], [-4.148, -4.767, 11.16], [-8.21, -11.88, 11.192], [-0.042, -4.746, 11.202], [-8.219, -4.717, 11.111], [-4.118, -2.379, 10.473], [-4.11, -9.497, 10.411], [0.008, -2.379, 10.448], [0.001, -9.479, 10.489], [-2.064, -5.932, 10.475], [-6.184, -13.053, 10.458], [-8.235, -9.508, 10.465], [-6.176, -5.935, 10.464], [-6.165, -10.673, 9.592], [-8.231, -7.146, 9.597], [-2.041, -10.697, 9.644], [-4.121, -7.138, 9.574], [-6.154, -3.54, 9.554], [0.017, -7.117, 9.582], [-2.071, -3.553, 9.586], [-0.034, 0.003, 9.574], [-4.113, -11.872, 8.771], [-6.169, -8.311, 8.771], [-2.056, -1.187, 8.771], [-2.056, -8.311, 8.771], [-4.113, -4.749, 8.771], [-8.225, -11.872, 8.771], [0.0, -4.749, 8.771], [-8.225, -4.749, 8.771], [-4.113, -2.374, 7.965], [-4.113, -9.498, 7.965], [0.0, -2.374, 7.965], [0.0, -9.498, 7.965], [-2.056, -5.936, 7.965], [-6.169, -13.06, 7.965], [-8.225, -9.498, 7.965], [-6.169, -5.936, 7.965], [-6.169, -10.685, 7.002], [-8.225, -7.124, 7.002], [-2.056, -10.685, 7.002], [-4.112, -7.124, 7.002], [-6.169, -3.562, 7.002], [0.0, -7.124, 7.002], [-2.056, -3.562, 7.002], [-10.282, -3.562, 7.002], [-4.112, -11.873, 6.351], [-6.169, -8.311, 6.351], [-2.056, -1.188, 6.351], [-2.056, -8.311, 6.351], [-4.112, -4.749, 6.351], [-8.225, -11.873, 6.351], [0.0, -4.749, 6.351], [-8.225, -4.749, 6.351], [-4.112, -2.375, 5.5], [-4.112, -9.498, 5.5], [0.0, -2.375, 5.5], [0.0, -9.498, 5.5], [-2.056, -5.936, 5.5], [-6.169, -13.06, 5.5], [-8.225, -9.498, 5.5], [-6.169, -5.936, 5.5], [-7.198, -10.46, 15.105], [-12.428, -11.796, 14.216], [-16.283, -11.771, 13.936], [-10.596, -8.205, 14.347], [-16.07, -7.503, 14.769], [-12.042, -4.958, 14.174], [-14.391, -15.386, 13.954], [-8.417, -13.245, 14.81], [-14.646, -13.11, 15.522], [-9.914, -10.885, 14.819], [-14.477, -9.873, 14.833], [-8.207, -7.451, 14.979], [-13.186, -7.314, 15.036], [-8.559, -4.73, 14.878], [-12.106, -14.391, 15.024], [-16.181, -16.323, 15.593], [-15.545, -14.563, 17.573], [-10.568, -12.525, 17.02], [-14.396, -11.24, 17.43], [-9.522, -9.526, 17.306], [-14.217, -8.198, 17.418], [-8.879, -6.452, 17.427], [-13.025, -5.093, 17.313], [-7.644, -3.66, 17.541], [-6.823, -8.699, 17.308], [-12.103, -9.841, 16.257], [-16.599, -9.566, 16.563], [-11.45, -7.348, 17.388], [-15.605, -5.705, 16.787], [-10.457, -4.103, 17.268], [-12.906, -13.664, 17.609], [-7.903, -11.895, 17.447], [-7.35, -10.271, 19.76], [-12.491, -12.052, 19.76], [-16.861, -10.716, 19.76], [-11.72, -8.935, 19.76], [-16.09, -7.6, 19.76], [-10.949, -5.819, 19.76], [-13.262, -15.168, 19.76], [-8.121, -13.387, 19.76], [-15.062, -12.942, 19.76], [-9.921, -11.161, 19.76], [-14.29, -9.826, 19.76], [-9.15, -8.045, 19.76], [-13.519, -6.709, 19.76], [-8.378, -4.928, 19.76], [-10.692, -14.278, 19.76], [-15.833, -16.059, 19.76], [-15.447, -14.5, 22.085], [-10.306, -12.72, 22.085], [-14.676, -11.384, 22.085], [-9.535, -9.603, 22.085], [-13.905, -8.268, 22.085], [-8.764, -6.487, 22.085], [-13.134, -5.151, 22.085], [-7.993, -3.37, 22.085], [-6.965, -8.713, 22.085], [-12.106, -10.494, 22.085], [-16.475, -9.158, 22.085], [-11.334, -7.377, 22.085], [-15.704, -6.041, 22.085], [-10.563, -4.26, 22.085], [-12.877, -13.61, 22.085], [-7.736, -11.829, 22.085]]}, "work_of_adhesion_is_capped": "The calculated work to part is larger than the metal's own work of cohesion, so the work of adhesion is the latter. The work to part is the interface's, and a margin of under about 0.1 J/m² doesn't settle which would break first.", "notes_on_the_results": {"warnings": ["The first layer's atoms have moved sideways against one another by 0.8 Å in rms, so that layer has turned or rearranged under the rest of the film, and the results are for that structure. In PET-MAD this placing takes 2.37 J/m² to part, against a median of 2.36 for all 16."]}, "run_times": ["search of a film's placings with PET-MAD (144 atoms): 249 s on 16 vCPUs (AMD EPYC).", "r²SCAN+rVV10 relaxation of a slab, 6 runs (64 to 144 atoms): 34 to 3,958 s each on 16 vCPUs (AMD EPYC, Intel Xeon)."]}